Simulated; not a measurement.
{"formula": "CaGa2O(BO3)2", "space_group": "R32", "property": "elastic stiffness", "method": {"name": "r²SCAN, from the stresses under small strains with the atoms relaxed, at 0 K", "program": "dft", "known_error": "In our tests of r²SCAN on semiconductors and insulators without moments, the bulk modulus was typically 6% from the measured one (167 crystals), and the shear modulus 4%, mostly too high (57)."}, "notes": ["The remaining notes are on the crystal's structure and ground state.", "The gap in r²SCAN is typically 20 to 30% too narrow, by our tests."], "caution": "Some of these results are doubtful; see the notes after them.", "structure": {"cell": {"a": 4.85, "c": 24.282}, "sites": [["Ca", "3a", 0, 0, 0], ["Ga", "6c", 0, 0, 0.4282], ["B", "6c", 0, 0, 0.2688], ["O", "3b", 0, 0, 0.5], ["O", "18f", 0.0198, 0.2923, 0.2708]], "relaxed_in": "r²SCAN", "starting_structure": "a calculated one, made by putting other elements into a structure from the Materials Project or the Crystallography Open Database and relaxing it with the learned potential PET-OMat"}, "values": {"bulk_modulus_GPa": null, "shear_modulus_GPa": null, "young_modulus_GPa": null, "poisson_ratio": null, "elastically_stable": null, "elastic_constants_GPa": null, "density_g_per_cm3": 3.15}, "ground_state": {"method": "r²SCAN", "program": "dft", "energy_above_hull_meV_per_atom": 47, "magnetic_order": "none"}, "notes_on_the_results": {"notes": ["A strain of about 1% moves atoms by up to 0.38 Å, too far for the stresses to be taken as linear in it, so there are no reliable elastic constants. The crystal is very soft along that motion, or unstable. Atoms of the site O1, counting that element's sites in the structure's order, move furthest, one of them roughly along [110], under the strain ε₃ = −1%, ε₄ = −0.7%, ε₅ = +1.3% (x along a and y in the plane of a and b).", "A linear fit to the stresses all the same gives, in GPa, C₁₁ = 141, C₁₂ = 49.0, C₁₃ = 19.1, C₃₃ = 97.6, C₄₄ = 6.6, C₁₄ = 3.4 (atoms relaxed under strains of about 1%, x along a and y in the plane of a and b). Hill's mean of those gives a bulk modulus of 59.7 GPa and a shear modulus of 22.3 GPa. These numbers may be far off, and don't count as results."]}, "run_times": {"this_property": ["r²SCAN relaxation in a fixed cell for the elastic constants, 4 runs (12 atoms, 108 k-points): from 18 s to 22 s (both of those: 8 steps) on 16 vCPUs (AMD EPYC), summing to 78 s."]}}